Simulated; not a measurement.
{"formula": "SrMgB2O5", "space_group": "P2_1/c", "property": "point defect", "of": {"defect": "Be on B's site", "site": ["B", "4e", 0.183, 0.0904, 0.4325]}, "method": {"name": "HSE06 supercell at one k-point, with the atoms held where r²SCAN left them after a search in PBEsol, and corrected for its size", "program": "VASP 6.6.1, with our DFT code for the band gap and the permittivities, and pydefect 0.10.1 for the correction"}, "notes": ["This Be has no valence electron left to give once the defect's charge is −1, so at +1 the further holes are on the host's atoms. Only the nearest neighbours are listed, so longer bonds may be left out.", "The remaining notes are on the crystal's structure and ground state.", "The gap in r²SCAN is typically 20 to 30% too narrow, by our tests."], "caution": "Some of these results are doubtful; see the notes after them.", "structure": {"cell": {"a": 6.466, "b": 5.333, "c": 12.036, "beta": 102.59}, "sites": [["Sr", "4e", 0.1852, 0.1097, 0.1905], ["Mg", "4e", 0.347, 0.5857, 0.3945], ["B", "4e", 0.183, 0.0904, 0.4325], ["B", "4e", 0.3558, 0.6334, 0.1172], ["O", "4e", 0.1281, 0.1817, 0.8845], ["O", "4e", 0.1514, 0.6226, 0.8699], ["O", "4e", 0.2849, 0.082, 0.5493], ["O", "4e", 0.3774, 0.6036, 0.2303], ["O", "4e", 0.3978, 0.6493, 0.5666]], "relaxed_in": "r²SCAN", "starting_structure": "a calculated one from the Materials Project"}, "values": {"host_band_gap_eV": 6.62, "stable_charges": [2, 1, 0, -1], "transition_levels": [{"charges": "+2/+1", "above_valence_band_eV": 0.41, "below_conduction_band_eV": 6.21}, {"charges": "+1/0", "above_valence_band_eV": 1.26, "below_conduction_band_eV": 5.36}, {"charges": "0/-1", "above_valence_band_eV": 1.44, "below_conduction_band_eV": 5.18}]}, "ground_state": {"method": "r²SCAN", "program": "our DFT code", "energy_above_hull_meV_per_atom": 0, "magnetic_order": "none"}, "notes_on_the_results": {"notes": ["Charges from +3 to −1 were calculated, in a supercell of 144 atoms whose images lie 12.4 Å apart. There, at one mean-value k-point, away from Γ, VASP relaxed 18 defect structures with PBEsol, and then, with r²SCAN, the best at each charge that the defect held. A relaxation stops, often at its first step in the second functional, once it is predicted to gain under 4 meV more in the first or 8 meV in the second, and that gain is counted. One that runs out of steps may have up to 50 meV left. The size correction (after Kumagai and Oba) uses a static permittivity of 6.9 to 9.0 by axis. Of two sites it is on the one that is lowest at a charge of −1, by 0.01 eV in PBEsol. Its other charges were started only there, and on another site its levels may differ.", "VASP then ran HSE06 on four of the defect's structures and on the perfect cell, with the atoms held. Those are the states that were stable in r²SCAN or might become so, and the hybrid hasn't tested any other charge. The valence-band top is the perfect cell's highest level, moved by r²SCAN's step from its k-point to the true top, and the gap of 6.6 eV is HSE06's by our DFT code.", "As the Fermi level rises through the gap, the defect's charge goes from +2 to +1, then 0, then −1. (+2/+1) lies 0.41 eV above the valence-band top and 6.21 eV below the conduction-band bottom. (+1/0) lies 1.26 eV above the valence-band top and 5.36 eV below the conduction-band bottom. (0/−1) lies 1.44 eV above the valence-band top and 5.18 eV below the conduction-band bottom.", "Counting from the valence-band top, the study from r²SCAN's energies, in the same gap, has (+1/0) at 0.94 eV; (0/−1) at 1.63 eV.", "At a charge of −1, it has 3 O at 1.50 to 1.59 Å, where B had 3 O at 1.35 to 1.42 Å. At a charge of 0, with one unpaired electron and 90% of the atoms' spin on two O, it has 3 O at 1.51 Å, where B had 3 O at 1.35 to 1.42 Å, and lies 0.3 Å off the site. At a charge of +1, it has 4 O at 1.51 to 1.67 Å, where B had 3 O at 1.35 to 1.42 Å, and lies 1.0 Å off the site, and two O have formed a bond of 1.55 Å. At a charge of +2, with one unpaired electron and 86% of the atoms' spin on two O, it has 4 O at 1.54 to 1.66 Å, where B had 3 O at 1.35 to 1.42 Å, and lies 0.9 Å off the site, and two O have formed a bond of 1.54 Å.", "At a charge of +1, HSE06 leaves a force of 0.7 eV/Å, net of any in the perfect cell, on an atom, so that state might gain up to some tenths of an eV by relaxing.", "The charge 0 is stable by only 0.09 eV, which is within this method's error, so it may not be stable at all. In the study in r²SCAN, the last hole at a charge of +2 and +1 is bound hardly more deeply, if at all, than one that traps itself in the perfect crystal, which gains 1.12 eV with its self-interaction avoided. So it may belong or pass to the host, and those charges may not be stable. HSE06 often makes so wide a gap too narrow, by a few tenths of an eV or, in the widest, by over 2 eV, so levels may lie further from one edge or both than is given, and one just inside the true gap may be missed."], "on_the_method": {"known_error": "Only two deep acceptors' levels were checked, which were 0.06 and 0.13 eV deeper than measured."}}, "run_times": {"this_property": ["Our DFT code, r²SCAN single point (36 atoms, 24 k-points): 11 s on 4 vCPUs (AMD EPYC).", "Our DFT code, HSE06 single point with band energies (36 atoms, 12 k-points, bands at 2 k-points): 89 s on 16 vCPUs (AMD EPYC).", "Our DFT code, r²SCAN single point with band energies (36 atoms, 60 k-points, bands at 4 k-points): 10 s on 16 vCPUs (AMD EPYC).", "Our DFT code, r²SCAN DFPT Γ-point phonons, permittivity and Born charges with their ground state (36 atoms, 24 k-points, further k-points of its own for the field's response): 1.8 min on 16 vCPUs (AMD EPYC).", "pydefect, finite-size charge corrections, 21 runs: 2 to 3 s each on 4 vCPUs, summing to 53 s.", "Its runs, timed or not, include those on the perfect crystal, and the semilocal search for the defect's structures."]}}